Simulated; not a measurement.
{"formula": "Rb2KErCl6", "space_group": "P2_1/c", "property": "refractive index and optical absorption", "method": {"name": "r²SCAN+rVV10 by independent particles, moved to HSE06's gap, without excitons, local fields, phonons or spin–orbit coupling", "program": "our DFT code", "known_error": "We have no test with 4f electrons held in the core, and in our tests on 54 other crystals with direct gaps over 1.2 eV, it missed the refractive index measured below the gap by 3% on average."}, "notes": ["The 4f electrons of Er are held in the core, so every transition from or to them is missing, and the real crystal can absorb light below these onsets.", "The onsets rest on HSE06's gap, which is too narrow in such halides, and leave out excitons, which lower a real edge and so take back part of that error. In our tests on five, that gap lay from 1.5 eV under the measured edge of absorption to 0.3 above it.", "The remaining notes are on the crystal's structure and ground state.", "Er is calculated as trivalent, with its 4f electrons held in the core, so their moment and levels are left out. Its PAW file is pslibrary's, regenerated with an added f projector that was set by agreement with VASP.", "The gap in r²SCAN+rVV10 is usually too narrow, but the 4f levels that are left out, above all Pr's and Tb's, can really lie inside a wide gap, and make the real one narrower still."], "caution": "The crystal's structure or ground state is in some doubt; see the notes after the results.", "values": {"refractive_index_at_long_wavelengths": 1.62, "electronic_permittivity": 2.62, "refractive_index_at_589_nm": 1.64, "birefringence_at_long_wavelengths": 0.004, "birefringence_at_589_nm": 0.004, "abbe_number": 46, "onset_of_direct_absorption_at_1_per_μm_eV": 6.99, "onset_above_band_gap_eV": 0.08, "onset_of_direct_absorption_at_10_per_μm_eV": 7.09, "direct_absorption_at_589_nm_per_μm": 0, "efficiency_of_an_ideal_solar_cell_0.5_μm_thick_by_direct_absorption_percent": 0.0}, "structure": {"cell": {"a": 7.384, "b": 7.921, "c": 12.954, "beta": 124.02}, "sites": [["Rb", "4e", 0.2235, 0.0748, 0.7502], ["K", "2a", 0, 0, 0], ["Er", "2d", 0.5, 0, 0.5], ["Cl", "4e", 0.1634, 0.1758, 0.4534], ["Cl", "4e", 0.2762, 0.7203, 0.4461], ["Cl", "4e", 0.3698, 0.0309, 0.2686]], "relaxed_in": "r²SCAN+rVV10", "starting_structure": "a calculated one from the Alexandria database"}, "ground_state": {"method": "r²SCAN+rVV10", "program": "our DFT code", "energy_above_hull_meV_per_atom": 7, "magnetic_order_without_4f_moments": "none"}, "notes_on_the_results": {"notes": ["Every transition is moved up by 0.75 eV, which makes the least direct gap 6.98 eV, as in HSE06. The band gap in HSE06 is 6.91 eV, and without phonons nothing is absorbed between the two.", "The transition across r²SCAN+rVV10's least direct gap, at Γ, is allowed: its Kane energy 2|p|²/m is 3.83 eV, as a mean over polarisations. Several states lie at each end, and the Kane energy is summed over those at one end. Another strong transition lies only 0.14 eV higher, and isn't counted.", "The polarisations' onsets lie close together: their spread, from where one reaches 1 per μm to where all do, is 0.03 eV.", "Up to 14 eV, the mean ε₂, smoothed by 0.1 eV, has peaks of 4.9 at 7.6 eV and 4.3 at 10.0 eV.", "The remaining notes are on the crystal's structure and ground state.", "Learned potentials relaxed some other structures of this formula and put them higher, and DFT didn't calculate them, so one may still be lower."]}, "run_times": {"this_property": ["Our DFT code, HSE06 single point with band energies (20 atoms, 8 k-points, bands at 5 k-points): 3.3 min on 16 vCPUs (Intel Xeon).", "Our DFT code, r²SCAN+rVV10 single point with independent-particle optics (20 atoms, 36 k-points, 208 bands, k·p interpolation between the k-points): 26 s on 16 vCPUs (AMD EPYC).", "Our DFT code, r²SCAN+rVV10 single point with independent-particle optics (20 atoms, 36 k-points, 1 k-point for the optics, 77 empty bands): 25 s on 16 vCPUs (Intel Xeon).", "Together these used 67 vCPU-minutes."]}}